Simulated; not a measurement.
{"formula": "Sc4AsPS2", "space_group": "P2/m", "property": "optical response and colour of a metal", "method": {"name": "r²SCAN", "program": "dft", "known_error": "In our tests on 21 metals, its reflectance near 633 nm missed the measured one by 4 percentage points in the median, but by 19 to 28 in copper, TiN and AuAl₂, and in an earlier test by 38 in VN."}, "notes": ["The spectrum is that of independent particles, without local fields or spin–orbit coupling. The free electrons' damping isn't calculated, but taken as 0.1 eV. The transitions between bands are smeared by 0.1 eV, and their lifetimes, which would smooth peaks and dips, are left out.", "A reflectance is a flat surface's at normal incidence, and the colour is that of its mirror reflection in daylight. They and ε are means over polarisations. The film is free-standing and has that mean ε, and the sunlight is AM1.5G. The sphere is far smaller than the wavelength, and a value for a range is a mean over photon energy.", "The lowest plasmon is taken as the first energy at which ε₁ rises through zero with an ε₂ under 2, or under 5 if that zero is sharp. The strongest peak of energy loss can lie far higher. Over 8 eV ε₁ often grazes zero, so the plasmon can be many eV wide, and another zero could have counted. Its energy hasn't been tested against measurement."], "values": {"unscreened_plasma_energy_of_free_electrons_eV": 4.81, "polarisation_of_plasmon_and_onset": "none, as they are those of the mean ε", "lowest_plasmon_eV": 18.55, "interband_onset_eV": null, "reflectance_percent": {"450 nm": 32, "550 nm": 27, "633 nm": 23, "650 nm": 22}, "permittivity_at_633_nm": {"ε1": 5.1, "ε2": 4.7}, "interband_ε2": {"0.5 eV": 4.3, "0.75 eV": 3.3, "1 eV": 1.9, "1.25 eV": 1.4, "1.5 eV": 1.9, "2 eV": 4.6, "3 eV": 7.4, "5 eV": 7.5}, "colour_CIELAB": {"L*": 59, "a*": -2, "b*": -7, "C*": 7}, "sunlight_absorbed_by_an_opaque_piece_percent": 55, "daylight_through_a_10_nm_film_percent": 55, "width_of_hyperbolic_range_eV": 0.0, "absorption_of_a_small_sphere_in_water_um2_per_um3": {"400 to 700 nm": 13, "700 to 1350 nm": 20}, "mean_interband_ε2_from_800_to_2500_nm": 2.4}, "structure": {"cell": {"a": 6.507, "b": 3.75, "c": 6.509, "beta": 109.41}, "sites": [["Sc", "2m", 0.2432, 0, 0.7419], ["Sc", "2n", 0.2474, 0.5, 0.2552], ["As", "1a", 0, 0, 0], ["P", "1f", 0, 0.5, 0.5], ["S", "1e", 0.5, 0.5, 0], ["S", "1g", 0.5, 0, 0.5]], "relaxed_in": "r²SCAN", "starting_structure": "a calculated one from the Alexandria database"}, "ground_state": {"method": "r²SCAN", "program": "dft", "energy_above_hull_meV_per_atom": 9, "magnetic_order": "none"}, "notes_on_the_results": {"notes": ["The mean ε₁ first rises through zero at 1.51 eV, but with an ε₂ of 2.6 that is too damped to count as a plasmon. With such a loss a zero counts only if its width is under a fifth of its energy, and this one's width is 0.31 eV. The lowest zero that is sharp, or has little loss, is the plasmon at 18.55 eV.", "Up to 8 eV, the mean ε₂ of the transitions between bands has a local peak of 8.2 at 3.9 eV. It is already over 1 at 0.3 eV, the lowest energy that is looked at, so no onset is given. A clear window, in which it stays under 1 just above the plasmon, is looked for only where the plasmon lies under 5 eV.", "Between 0.5 and 5 eV, a small sphere of it in water absorbs with its most prominent peak at 1.35 eV, where its cross-section for each volume is 64 μm² per μm³ and ε is −3.4 + 1.9i for the polarisation that absorbs most. The sphere's plasmon needs ε₁ near −3.5 and a small ε₂.", "From 5.92 eV to 6.96 eV, ε₁ is negative for one polarisation and positive for another, and that is the widest of several such stretches. But to count as hyperbolic it has to be larger in size than ε₂ in both, and no such range is 0.05 eV wide. Within that stretch it comes nearest at 6.16 eV, where ε is −0.48 + 7.1i along b and 1.5 + 6.7i perpendicular to the bc plane."]}, "run_times": {"this_property": ["r²SCAN single point with independent-particle optics (8 atoms, 384 k-points, 192-point k-mesh for the optics, 103 bands, k·p interpolation between the k-points): 1.8 min on 4 vCPUs (AMD EPYC)."]}}